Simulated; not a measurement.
{"formula": "MnInBr3", "space_group": "Pnma", "property": "magnetic ground state among collinear orders", "method": {"name": "r²SCAN+U+rVV10 (U = 1.7 eV on Mn)", "program": "dft", "known_error": "On oxides and halides with a U in our tests, it told rightly whether a magnet has a net moment or is an antiferromagnet in 158 of 184, missed measured ordered moments by 0.3 μB on average, and gave an order to 10 of 11 that really have none. Its competing phases and elements may have used one too. Put on one zero, their energies agreed within 0.13 meV per atom in nine of ten, but about one magnetic run in fifty ended in another state."}, "notes": ["The moments are spins alone, and a site's is that within a sphere whose radius is about 0.4 of its atom's shortest bond.", "A label such as Br1 counts that element's sites, in the structure's order.", "In our tests on five chlorides and bromides, the gap in r²SCAN with a U was up to 1.5 eV too narrow."], "caution": "Some of these results are doubtful; see the notes after them.", "values": {"magnetic_order": "antiferromagnetic", "kind_of_order_is_decided_in_this_method": true, "net_moment_μB_per_formula_unit": 0.0, "site_moments_μB": {"Mn": [4.52, -4.52], "Br1": [0.06, -0.06], "Br2": [0.04, -0.04]}, "list_of_orders": [{"order": "the ground state's order (spins opposed in none of the Mn–Mn pairs at 3.96 Å, none at 4.02 Å, none at 6.86 Å and all at 7.54 Å)", "energy_meV_per_magnetic_atom": -1.0}, {"order": "spins opposed in none of the Mn–Mn pairs at 3.96 Å, none at 4.02 Å, all at 6.86 Å and half at 7.54 Å", "energy_meV_per_magnetic_atom": -0.8}, {"order": "parallel spins", "energy_meV_per_magnetic_atom": 0}, {"order": "spins opposed in none of the Mn–Mn pairs at 3.96 Å, half at 4.02 Å, half at 6.86 Å and half at 7.54 Å", "energy_meV_per_magnetic_atom": 0.4}, {"order": "spins opposed in all of the Mn–Mn pairs at 3.96 Å, half at 4.02 Å, half at 6.86 Å and none at 7.54 Å", "energy_meV_per_magnetic_atom": 0.7}]}, "structure": {"cell": {"a": 9.398, "b": 3.961, "c": 15.195}, "sites": [["Mn", "4c", 0.1626, 0.25, 0.0559], ["In", "4c", 0.4611, 0.25, 0.8245], ["Br", "4c", 0.0241, 0.25, 0.8967], ["Br", "4c", 0.1706, 0.25, 0.4965], ["Br", "4c", 0.2792, 0.25, 0.2118]], "relaxed_in": "r²SCAN+U+rVV10 (U = 1.7 eV on Mn)", "starting_structure": "a calculated one from the Materials Project"}, "ground_state": {"method": "r²SCAN+U+rVV10", "program": "dft", "energy_above_hull_meV_per_atom": 0}, "notes_on_the_results": {"notes": ["By their coarse meshes of k-points, the list's energies can be several meV off.", "Spins are parallel out to 6.89 Å, and opposed in all of the Mn–Mn pairs at 7.54 Å and in none at 7.92 Å. The spins form (001) layers 1.7 to 5.9 Å apart, two up and two down.", "This is the lowest state found from 11 collinear starts. The list's distances and energies, per Mn, are from rougher runs with fewer k-points, on the structure relaxed from parallel spins. With the full k-points, and relaxed only where that promised a gain, this state lies 1.0 meV per Mn below parallel spins. Relaxing this order promised next to no gain, so its structure is the one to which the parallel start relaxed. The list leaves out further states, from +1.0 up."]}}